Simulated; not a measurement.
{"formula": "Gd2FeCo2", "space_group": "Immm", "property": "optical response and colour of a metal", "method": {"name": "r²SCAN", "program": "dft", "known_error": "In our tests on 21 metals, its reflectance near 633 nm missed the measured one by 4 percentage points in the median, but by 19 to 28 in copper, TiN and AuAl₂, and in an earlier test by 38 in VN."}, "notes": ["The spectrum is that of independent particles, without local fields or spin–orbit coupling. The free electrons' damping isn't calculated, but taken as 0.1 eV. The transitions between bands are smeared by 0.1 eV, and their lifetimes, which would smooth peaks and dips, are left out.", "A reflectance is a flat surface's at normal incidence, and the colour is that of its mirror reflection in daylight. They and ε are means over polarisations. The film is free-standing and has that mean ε, and the sunlight is AM1.5G. The sphere is far smaller than the wavelength, and a value for a range is a mean over photon energy.", "These are the figures of the magnetic order that is given, and can change much with that order. The plasma energy and colour can be far off if the moments are false. r²SCAN misplaces the f levels of Gd, so the transitions from or to them are unreliable.", "The lowest plasmon is taken as the first energy at which ε₁ rises through zero with an ε₂ under 2, or under 5 if that zero is sharp. The strongest peak of energy loss can lie far higher. Over 8 eV ε₁ often grazes zero, so the plasmon can be many eV wide, and another zero could have counted. Its energy hasn't been tested against measurement.", "The remaining notes are on the crystal's structure and ground state.", "r²SCAN puts the magnetic metals Cr, Fe and Co too low in energy beside many of their compounds, so one that has been made can seem unstable, most of all where that element is among its competing phases.", "r²SCAN can give a metal moments that are too large, or that the real one lacks, and can choose the wrong order."], "values": {"unscreened_plasma_energy_of_free_electrons_eV": 3.6, "least_unscreened_plasma_energy_over_polarisations_eV": 2.93, "polarisation_of_plasmon_and_onset": "along a", "lowest_plasmon_eV": 8.11, "interband_onset_eV": null, "reflectance_percent": {"450 nm": 51, "550 nm": 51, "633 nm": 53, "650 nm": 54}, "permittivity_at_633_nm": {"ε1": -1.1, "ε2": 19}, "interband_ε2": {"0.5 eV": 50, "0.75 eV": 47, "1 eV": 34, "1.25 eV": 25, "1.5 eV": 24, "2 eV": 18, "3 eV": 15, "5 eV": 6.7}, "plasmonic_quality_−ε1/ε2_at_633_nm": 0.06, "colour_CIELAB": {"L*": 77, "a*": 1, "b*": 0, "C*": 1}, "sunlight_absorbed_by_an_opaque_piece_percent": 43, "daylight_through_a_10_nm_film_percent": 26, "width_of_hyperbolic_range_eV": 0.0, "absorption_of_a_small_sphere_in_water_um2_per_um3": {"400 to 700 nm": 15, "700 to 1350 nm": 5.4}, "mean_interband_ε2_from_800_to_2500_nm": 36}, "structure": {"cell": {"a": 3.967, "b": 5.234, "c": 8.88}, "sites": [["Gd", "4i", 0, 0, 0.3016], ["Fe", "2b", 0, 0.5, 0.5], ["Co", "4g", 0, 0.262, 0]], "relaxed_in": "r²SCAN", "starting_structure": "a calculated one from the Alexandria database"}, "ground_state": {"method": "r²SCAN", "program": "dft", "energy_above_hull_meV_per_atom": 63, "magnetic_order": "ferrimagnetic"}, "notes_on_the_results": {"notes": ["The free electrons' plasma energy is 3.60 eV (3.9 along a, 3.9 along b and 2.9 along c). The plasmon is given for light polarised along a, where the crystal conducts best. That polarisation's ε₁ first rises through zero at 0.45 eV, but with an ε₂ of 78 that is too damped to count as a plasmon. The lowest zero that is sharp, or has little loss, is the plasmon at 8.11 eV. By axis, the lowest plasmons are: none under 8 eV (a zero at 0.45 eV is too damped) along a, 7.77 eV (a zero at 1.15 eV is too damped) along b and none under 8 eV (a zero at 0.47 eV is too damped) along c.", "For light polarised along a, the ε₂ of the transitions between bands is already over 1 at 0.3 eV, the lowest energy that is looked at, so no onset is given. A clear window, in which it stays under 1 just above the plasmon, is looked for only where the plasmon lies under 5 eV.", "At 633 nm, by axis, ε is −4.1 + 22i along a, −0.71 + 21i along b and 1.6 + 14i along c. Depending on the polarisation, it reflects 59% along a, 55% along b and 46% along c, a contrast of 13 points.", "The absorption of a small sphere of it in water has no strong, clear peak between 0.5 and 5 eV, but rises to 74 μm² per μm³ by 5 eV. The sphere's plasmon needs ε₁ near −3.5 and a small ε₂.", "From 1.55 eV to 3.18 eV, ε₁ is negative for one polarisation and positive for another, and that is the widest of several such stretches. But to count as hyperbolic it has to be larger in size than ε₂ in both, and no such range is 0.05 eV wide. Within that stretch it comes nearest at 2.24 eV, where ε is −4.9 + 18i along a, −0.37 + 19i along b and 5.4 + 13i along c."]}, "run_times": {"this_property": ["r²SCAN single point with independent-particle optics (5 atoms, 1,080 k-points, 117 bands, k·p interpolation between the k-points, spin-polarised): 2.9 min on 4 vCPUs (Intel Xeon)."]}}